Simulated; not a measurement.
{"formula": "K3Cr(AsO4)2", "space_group": "P-3m1", "property": "Bader charges", "method": {"name": "r²SCAN+U (U = 1 eV on Cr), with Bader's analysis of the density", "program": "our DFT code", "known_error": "In our tests on over 100 crystals, our DFT code's and VASP's mean charges of an element differed by 0.01 e in the median, and by about 0.3 e at most, in perchlorates, where our DFT code's match a calculation with all the electrons."}, "notes": ["A Bader charge is not an oxidation state: in a salt it's usually smaller, and in an alloy it also counts how the atoms share the space.", "Our own script averages the atoms' charges, and gives any maximum of the density on a bond between two like atoms of a non-metal or metalloid to those atoms.", "The remaining notes are on the crystal's structure and ground state.", "In our tests on oxides, the gap in r²SCAN with a U missed measured ones by 0.5 eV on average, and was about as often too wide as too narrow.", "r²SCAN+U can choose the wrong magnetic order, or give one to a crystal that really has none."], "structure": {"cell": {"a": 5.555, "c": 7.465}, "sites": [["K", "1a", 0, 0, 0], ["K", "2d", "1/3", "2/3", 0.2958], ["Cr", "1b", 0, 0, 0.5], ["As", "2d", "1/3", "2/3", 0.7367], ["O", "2d", "1/3", "2/3", 0.9568], ["O", "6i", 0.1669, 0.8331, 0.6599]], "relaxed_in": "r²SCAN+U (U = 1 eV on Cr)", "starting_structure": "a calculated one from the Alexandria database"}, "values": {"mean_charges_e": {"K": 0.86, "Cr": 2.0, "As": 2.82, "O": -1.28}, "mean_basin_volumes_Å3": {"K": 18.1, "Cr": 7.8, "As": 7.5, "O": 15.3}}, "ground_state": {"method": "r²SCAN+U", "program": "our DFT code", "energy_above_hull_meV_per_atom": 41, "magnetic_order": "antiferromagnetic"}, "run_times": {"this_property": ["Our DFT code, r²SCAN+U single point with Bader charges (28 atoms, 144 k-points, spin-polarised): 57 s on 16 vCPUs (Intel Xeon)."]}}